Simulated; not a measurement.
{"formula": "Co5In", "space_group": "Cmmm", "property": "magnetocrystalline anisotropy and orbital moments", "method": {"name": "r²SCAN with spin–orbit coupling, in the projected form, by second variation, summed by tetrahedra", "program": "dft", "known_error": "On 20 ferromagnetic metals in our tests, given their measured structures and orders, it had the measured easy direction for 16 and the anisotropy constant within a factor of two for 10, but another order can reverse its sign. r²SCAN has no unique form for spins that can tilt. On 60 random magnets with small cells, in the DFT code but with smearing, older PAW data and coarser k-meshes, the spin–orbit part in its multicollinear form, which we trust less, differed from the projected form's by a median of 21%, and had the other sign for 6. In the projected form, second variation came within 10% of self-consistent runs for 56 of the 58 of those that had both."}, "notes": ["The anisotropy field is 2K/M, the magnetic hardness is √(K/μ₀M²), and the bound on the energy product is for a coercivity as large as that field.", "The anisotropy is for 0 K, and includes the dipolar energy. We haven't tested the orbital moments against measurements.", "An element's sites are numbered as they come in the structure.", "The remaining notes are on the crystal's structure and ground state.", "r²SCAN puts the magnetic metals Cr, Fe and Co too low in energy beside many of their compounds, so one that has been made can seem unstable, most of all where that element is among its competing phases.", "r²SCAN can give a metal moments that are too large, or that the real one lacks, and can choose the wrong order."], "caution": "The crystal's structure or ground state is in some doubt; see the notes after the results.", "values": {"anisotropy_constant_MJ_per_m3": 0.5, "anisotropy_energy_meV_per_magnetic_atom": 0.047, "easy_axis": "c", "hard_axis": "b", "direction_is_clear_of_the_k_point_error": true, "anisotropy_field_T": 0.86, "magnetic_hardness_parameter": 0.55, "bound_on_the_energy_product_kJ_per_m3": 416, "spin_magnetisation_T": 1.45, "orbital_moments_μB": {"spins along c": {"Co1": 0.078, "Co2": 0.075, "Co3": 0.083}, "spins along a": {"Co1": 0.075, "Co2": 0.075, "Co3": 0.081}}}, "structure": {"cell": {"a": 4.058, "b": 9.183, "c": 4.048}, "sites": [["Co", "2a", 0, 0, 0], ["Co", "4i", 0, 0.3172, 0], ["Co", "4j", 0, 0.1799, 0.5], ["In", "2c", 0.5, 0, 0.5]], "relaxed_in": "r²SCAN", "starting_structure": "a calculated one from the Alexandria database"}, "ground_state": {"method": "r²SCAN", "program": "dft", "energy_above_hull_meV_per_atom": 138, "magnetic_order": "ferromagnetic"}, "notes_on_the_results": {"notes": ["Spin–orbit coupling is added to the collinear state by second variation. In r²SCAN the spin moments within atomic spheres are Co1 2.04, Co2 1.97, Co3 1.95, In −0.04 μB.", "The easiest direction is c. Spins along a cost 0.047 meV per magnetic atom more, and along b, the hardest, 0.095. The barrier between the first two is K = 0.50 MJ/m³, to within about 0.03 from the k-points and how they are summed.", "In meV per magnetic atom, the energy along a less that along c is made of +0.048 from spin–orbit coupling in second variation with smearing, −0.001 from removing the smearing and +0.000 from the dipolar fields between the atoms (without a sample's shape). Half the change in each element's spin–orbit energy is Co +0.041, In +0.006. That splits what two elements cause together equally between them, and would add up to the first part if second order were exact.", "Orbital moments are means over a site's atoms, projected on orthogonalised (Löwdin) atomic orbitals, in second variation, and positive where parallel to the atom's spin.", "The dipolar part is summed over the spin density of the run without spin–orbit coupling. It leaves out each atom's field on itself, taking an atom to be all the points that lie nearest to it.", "In its projected form, r²SCAN sees the spin density only along the direction that is being tested, so a tilt of the spins away from that direction has no exchange field.", "By the DFT code's own check, the state without spin–orbit coupling may be unstable. No lower one was sought, and it could have another anisotropy.", "The finest k-mesh has 5,184 points. The directions' energies are summed on it by tetrahedra, which have no smearing but converge more slowly with the k-mesh. The density, the spin and orbital moments and the elements' shares have a Gaussian smearing of 0.1 eV. The PAW data and the cutoff, of 561 eV, are the defaults of the DFT code.", "The remaining notes are on the crystal's structure and ground state.", "The crystal's relaxation moved far from the starting structure."]}, "run_times": {"this_property": ["r²SCAN single point (6 atoms, 648 k-points, spin-polarised): 22 s on 4 vCPUs (Intel Xeon).", "NumPy and SciPy, dipolar sum over the spin density: 3 s on 4 vCPUs (Intel Xeon).", "r²SCAN single point with force-theorem magnetic anisotropy, continued from the converged state (6 atoms, 648 k-points, 5,184-point k-mesh for the non-self-consistent bands, spin-polarised): 3.5 min on 4 vCPUs (Intel Xeon).", "Together these used 16 vCPU-minutes."]}}